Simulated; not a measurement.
{"formula": "ZnCr2SnO6", "space_group": "R3", "property": "surface energy and band edges", "of": {"face": "(0 1 -1 5)", "terminations": ["O, with CrSn at 0.65 Å beneath it as cut", "O, with O at 0.62 Å beneath it as cut"]}, "method": {"name": "r²SCAN+U (U = 1 eV on Cr) on a slab, with HSE06 for the band edges that are marked so", "program": "dft"}, "notes": ["The cut isn't flat, but goes round some atoms.", "The cut breaks 11.1 Cr–O (1.98 to 2.04 Å), 8.9 Zn–O (2.01 to 2.28 Å) and 2.2 Sn–O (2.02 Å) bonds per nm², for the two new faces together.", "The slab's two sides differ, so its energy and stress are their means, and any pair of numbers is in the order of the terminations.", "With a U, the d or f electrons at a face may have several states, and no other was sought.", "The slab is bare and stoichiometric. A learned potential (PET-OMat) chose its cut and starting positions, from which r²SCAN+U relaxed it, with its middle held.", "The values leave out spin–orbit coupling.", "The remaining notes are on the crystal's structure and ground state.", "In our tests on oxides, the gap in r²SCAN with a U missed measured ones by 0.5 eV on average, and was about as often too wide as too narrow.", "r²SCAN+U can choose the wrong magnetic order, or give one to a crystal that really has none."], "caution": "Some of these results are doubtful; see the notes after them.", "structure": {"cell": {"a": 5.142, "c": 13.744}, "sites": [["Zn", "3a", 0, 0, 0], ["Cr", "3a", 0, 0, 0.2149], ["Cr", "3a", 0, 0, 0.7165], ["Sn", "3a", 0, 0, 0.5111], ["O", "9b", 0.0388, 0.6853, 0.7877], ["O", "9b", 0.047, 0.3574, 0.2858]], "relaxed_in": "r²SCAN+U (U = 1 eV on Cr)", "starting_structure": "a calculated one from the Alexandria database", "slab": {"atoms": 80, "thickness_A": 18.7, "surface_cell": {"a": 5.14, "b": 9.09, "gamma": 73.6}}}, "values": {"mean_surface_energy_J_per_m2": null, "ionisation_energy_eV": null, "electron_affinity_eV": null}, "ground_state": {"method": "r²SCAN+U", "program": "dft", "energy_above_hull_meV_per_atom": 104, "magnetic_order": "ferromagnetic"}, "notes_on_the_results": {"notes": ["Those differ slightly, which adds to the error of any difference between the runs, and can by itself fail a check.", "The slab, or the cell that it's set against, may not have kept the crystal's state of spins and orbitals, since the slab has under a quarter of that cell's gap. So its figures are unreliable, and none is given as a value."], "on_the_method": {"known_error": "None applies, since it gives no value."}}, "run_times": {"this_property": ["The learned potential PET-OMat, first guess at the structure, which DFT may not use (10 atoms): 9 s on 4 vCPUs (Intel Xeon).", "The learned potential PET-OMat, screening and relaxations of candidate slabs, 6 runs (at most 96 atoms): from 41 s (1 face) to 4.9 min (14 faces) on 16 vCPUs, summing to 12 min.", "r²SCAN+U single point, 26 runs (spin-polarised): from 19 s (40 atoms, 9 k-points, cell with vacuum) to 16 min (60 atoms, 88 k-points, cell with vacuum) on 16 vCPUs, summing to 1.9 h.", "r²SCAN+U single point, 7 runs (10 atoms, spin-polarised): from 34 s (96 k-points) to 3.5 min (360 k-points) on 4 vCPUs (Intel Xeon), summing to 7.5 min.", "r²SCAN+U single point, 2 runs (50 atoms, spin-polarised, cell with vacuum): 2.2 min (16 k-points) and 10 min (121 k-points) on 16 vCPUs (Intel Xeon).", "r²SCAN+U relaxation in a fixed cell, 9 runs (spin-polarised, cell with vacuum): from 77 s (40 atoms, 9 k-points, 6 steps) to 12 min (80 atoms, 15 k-points, 8 steps) on 16 vCPUs (Intel Xeon), summing to 39 min.", "HSE06 single point (10 atoms, 4×4×4 k-mesh, spin-polarised): 21 s on 16 vCPUs (Intel Xeon).", "r²SCAN+U single point with band energies (10 atoms, 4×4×4 k-mesh, bands at 1 k-point, spin-polarised): 15 s on 4 vCPUs (Intel Xeon).", "r²SCAN+U single point with band energies, 3 runs (spin-polarised, cell with vacuum): from 4.2 min (80 atoms, 24 k-points, bands at 22 k-points) to 5.4 min (80 atoms, 12 k-points, bands at 22 k-points) on 16 vCPUs, summing to 14 min.", "HSE06 single point, 4 runs (spin-polarised, cell with vacuum): from 4.6 min (50 atoms, 8 k-points) to 9.6 min (40 atoms, 12 k-points) on 16 vCPUs, summing to 26 min.", "Together these used 58 vCPU-hours.", "These runs were for 7 cuts of its faces together."]}}